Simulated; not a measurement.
{"step": "AlH2* + CuCl* → AlH2Cl* + Cu*", "face": "η₂-CuAl(001)", "about": "Part of a network of reactions for the thermal atomic layer deposition of CuAl on itself. The slab was cut from the crystal at rev-vdW-DF2's lattice (a = 12.064, b = 4.085, c = 6.914 Å), and is 11.3 Å thick, with its lowest 70% of atoms held and Al and Cu outermost. That cell is monoclinic, with β = 124.9°. In rev-vdW-DF2 it had the lowest surface energy of 43 endings of 6 low-index faces that aren't polar, each in its smallest cell, at chemical potentials midway between those of the film's equilibria with its two neighbouring solids. In rev-vdW-DF2's tests of this slab with Cl, CO and an adatom, a finer k-mesh than the energies' moved an energy of adsorption by up to 0.02 eV (1.6%), a wider cell (where the site was the same) by 0.01 eV (1.1%), and more held layers by 0.05 eV (3.6%), where the percentages are of those energies' mean size. The film is taken to be this form of the crystal, though it may grow in another, or be amorphous.", "method": "Plane-wave PAW DFT in our DFT code. rev-vdW-DF2 made the structures and vibrations, from starts that learned potentials proposed, and r²SCAN+rVV10, optB88-vdW and RPBE are single points on those structures. optB88-vdW is close kin to rev-vdW-DF2, so their agreement shows little, and RPBE has no dispersion, so it binds large fragments too weakly. A star marks what is adsorbed. Each fragment is alone in its cell on a clean face, where a film that grows is crowded and rough. Energies are electronic, with no zero-point energy unless they say so. The slab is Al60Cu55, with its lowest 80 atoms held, in a cell of 1.23 nm² by 27.5 Å, with a dipole correction. Its k-mesh is 2×2 shifted for structures and 3×3 shifted for energies, which are extrapolated from a Gaussian smearing of 0.2 eV. Each energy had a search for lower electronic states. rev-vdW-DF2's also tested for a magnet, and the other methods have spin only where it found one. Wavenumbers are with the slab held still, so by the reduced mass the stretch of a bond to one of its atoms is too low, by up to about half where that atom is much the lighter. Reactants and products are each at their lowest found, and apart, from runs that aren't among those timed here. For a metal complex that any cycle doses, a whole silane, H2, O2, O3 and N2O, that is only among the forms in which it lands from the gas. Atoms count as bonded within 1.22 times the sum of their covalent radii plus 0.1 Å, and hollows of different stacking aren't told apart.", "search": "The learned potential PET-MAD began 18 scans and 40 guesses with the bonds half made, and refined the lowest, which it also tried at 24 other places. Another learned potential climbed from 32 copies of the lowest tops. DFT tried 1 of the lowest paths, and a lower one may exist. Moves between sites and conformers are taken to be faster than the step. One calculator jumped between all these structures, which is the likely cause of any warning on its trajectory's energy.", "known_errors": ["Against 15 barriers of small molecules on Ru, Rh, Ir and NiAl, derived from measurements (three are those of functionals that match molecular beams, one of them RPBE), the mean absolute error was 0.41 eV (46% of the mean size) in rev-vdW-DF2, 0.50 (55%) in r²SCAN+rVV10, 0.35 (39%) in optB88-vdW and 0.16 (18%) in RPBE. On average rev-vdW-DF2 put the 7 from the gas 0.56 eV (77%) too low, the 5 splittings on the surface 0.29 eV (31%) too low and the 3 recombinations 0.28 eV (22%) too high. In rev-vdW-DF2, 29 differences between them of over 0.2 eV (0.87 on average) were 58% off, and 86% had the right sign. So rev-vdW-DF2 missed our pass mark (0.2 eV and 25%, with differences under 50% off and 85% right in sign). RPBE met it. Trends between faces are barely tested. No measured case had a halogen, a precursor or a large ligand, or was on Mo or a silicide.", "In all 26 whole reactions that were checked against tabulated enthalpies (of metal halides, carbonyls and RuO₄), all four methods put the way from the gaseous precursor to the film too far uphill, by a mean 1.6 to 1.9 eV a molecule (47% to 57% of the mean size). Their spread doesn't show this error, and how it's shared among the steps is unknown.", "A random 162 steps were searched again on PET-MAD alone, about three times as hard and from another seed. In rev-vdW-DF2 its top was over 0.1 eV lower (about 14% of a typical barrier) in 24, and that much higher in 11. Only 10 of the lower ones were converged saddles that lead to the products, and those were at most 0.5 eV lower.", "As a test of the program alone, VASP made r²SCAN+rVV10 single points on the same structures for 1099 steps of smaller fragments without spin. Its barriers differed from our DFT code's by a mean 0.004 eV (0.6% of their mean size), and by at most 0.03."], "outcome": "The top is a saddle that was converged on DFT's forces, with a negative curvature along its mode. DFT relaxations from its two sides gave the structures before and after it. Those could stop at 0.05 eV/Å, so either may be a shelf and no true minimum. It's the highest point of a path of several stages, not all of which DFT followed.", "top_above_the_reactants_eV": {"rev-vdW-DF2": 0.3, "r²SCAN+rVV10": 0.19, "optB88-vdW": 0.4, "RPBE": 0.28, "range": "0.21 eV, 72% of their mean size (0.21 eV without RPBE)"}, "reaction_energy_eV": {"rev-vdW-DF2": 0.2, "r²SCAN+rVV10": 0.32, "optB88-vdW": 0.15, "RPBE": 0.03, "range": "0.29 eV, 166% of their mean size (0.17 eV without RPBE)", "signs": "too near zero to tell"}, "rates": {"about": "By transition-state theory, at kT/h over the highest in free energy of the top and the two sides, with no tunnelling, diffusion or count of equivalent paths. Where two fragments meet, a constant is per site, and is to be multiplied by both coverages. The adsorbate's atoms vibrate harmonically on a rigid slab, with imaginary modes and those under 50 cm⁻¹ raised to that, which understates the entropy of what is loosely bound.", "°C": [200, 300, 400], "forward": {"rev-vdW-DF2_zero_point_change_to_the_top_eV": 0.0, "rev-vdW-DF2_prefactor_over_the_top_at_300_°C_per_s": "1.9e+12", "log10_rate_constant_per_s": {"rev-vdW-DF2": [9.1, 9.7, 10.1], "r²SCAN+rVV10": [9.6, 10.4, 10.9], "optB88-vdW": [8.0, 8.7, 9.3], "RPBE": [9.3, 9.8, 10.2], "range": [1.6, 1.7, 1.6], "range_without_RPBE": [1.6, 1.7, 1.6]}}, "backward": {"rev-vdW-DF2_zero_point_change_to_the_top_eV": -0.03, "rev-vdW-DF2_prefactor_over_the_top_at_300_°C_per_s": "9.0e+11", "log10_rate_constant_per_s": {"rev-vdW-DF2": [11.2, 11.3, 11.4], "r²SCAN+rVV10": [13.0, 13.1, 13.1], "optB88-vdW": [9.5, 9.9, 10.2], "RPBE": [9.6, 10.0, 10.3], "range": [3.5, 3.2, 2.9], "range_without_RPBE": [3.5, 3.2, 2.9]}}}, "in_rev-vdW-DF2": {"apart": {"AlH2*": "Al to 3 Al and 2 Cu; H to 1 Al (×2)", "CuCl*": "Cu to 3 Al and 2 Cu; Cl to 1 Al", "AlH2Cl*": "Al to 3 Al and 1 Cu; H to 1 Al (×2)", "Cu*": "Cu to 3 Al and 2 Cu"}, "along_the_path": {"before": {"eV_against_the_top_on_the_structures_mesh": -0.19, "parting_Cu4–Cl5_Å": 2.29, "forming_Al1–Cl5_Å": 3.16, "bonded": "Al to 3 Al and 2 Cu; H to 1 Cu; H to 1 Al; Cu to 3 Al and 2 Cu; Cl to 1 Al"}, "top": {"eV_against_the_top_on_the_structures_mesh": 0.0, "parting_Cu4–Cl5_Å": 2.29, "forming_Al1–Cl5_Å": 2.48, "bonded": "Al to 3 Al and 2 Cu; H to 1 Cu; H to 1 Al; Cu to 3 Al and 2 Cu"}, "after": {"eV_against_the_top_on_the_structures_mesh": -0.06, "parting_Cu4–Cl5_Å": 2.41, "forming_Al1–Cl5_Å": 2.28, "bonded": "Al to 3 Al and 2 Cu; H to 1 Cu; H to 1 Al; Cu to 3 Al and 2 Cu"}}, "at_the_top": {"bonds_to_the_slab_Å": {"Al1–Cu(s)": [2.56, 2.75], "Al1–Al(s)": [2.71, 2.73, 2.88], "H2–Cu(s)": [1.68], "H3–Al(s)": [1.76], "Cu4–Al(s)": [2.43, 2.51, 2.81], "Cu4–Cu(s)": [2.51, 2.53]}, "own_bonds_Å": {"Al1–H2": 1.75, "Al1–H3": 1.77, "Al1–Cu4": 2.58, "Al1–Cl5": 2.48, "Cu4–Cl5": 2.29}, "bader_charge_e": -1.04, "bader_charges_e": {"Al1": 1.47, "H2": -0.56, "H3": -0.83, "Cu4": -0.42, "Cl5": -0.7}, "work_function_eV": {"clean": 4.09, "with_it": 4.39}, "d_band_centre_of_the_bonded_atoms_when_clean_eV": -3.64, "largest_move_of_a_slab_atom_Å": 0.3, "wavenumbers_cm-1": "51i 82 96 122 138 185 197 250 301 548 716 1023 1155 1209 1254", "structure_Å": "Al1 0.00 0.00 1.53; H2 0.85 1.51 1.76; H3 -1.51 0.92 1.62; Cu4 0.90 -2.40 1.22; Cl5 1.93 -1.02 2.72; Cu(s) -0.02 -0.02 -1.22; Al(s) -1.51 1.68 0.03; Al(s) 2.27 -0.40 -0.19; Cu(s) 1.12 1.83 0.12; Al(s) -1.29 -2.02 0.22; Cu(s) 0.94 -2.48 -1.29; Cu(s) -0.19 -4.32 -0.02; Al(s) 2.31 -4.14 0.08"}}, "notes": ["In r²SCAN+rVV10 the top lies below the reactants or the products, so the barrier is only the rise to the higher of those."], "run_times": ["a search for a fragment's poses with the learned potential PET-MAD (118 atoms): 136 s on 16 vCPUs (Intel Xeon).", "a search for a step's saddles with the learned potential PET-MAD (120 atoms): 2,265 s on 16 vCPUs (Intel Xeon).", "rev-vdW-DF2 search for a saddle and its ends in our DFT code, with the learned potential PET-MAD choosing the steps, 2 runs (120 atoms): 434 to 545 s each on 16 vCPUs (AMD EPYC).", "rev-vdW-DF2 relaxation of a slab in our DFT code (115 atoms): 109 s on 16 vCPUs (Intel Xeon).", "rev-vdW-DF2 single point on a slab in our DFT code, with a search for lower electronic states, 3 runs (115 to 120 atoms): 61 to 696 s each on 16 vCPUs (AMD EPYC, Intel Xeon).", "r²SCAN+rVV10 single point on a slab in our DFT code, with a search for lower electronic states, 2 runs (115 to 120 atoms): 171 to 200 s each on 16 vCPUs (AMD EPYC).", "optB88-vdW single point on a slab in our DFT code, with a search for lower electronic states, 2 runs (115 to 120 atoms): 101 to 266 s each on 16 vCPUs (Intel Xeon).", "RPBE single point on a slab in our DFT code, with a search for lower electronic states, 2 runs (115 to 120 atoms): 43 to 103 s each on 16 vCPUs (AMD EPYC, Intel Xeon).", "searches for saddles and their ends with a learned potential, and not DFT (120 atoms): 28 s on one shared H100.", "rev-vdW-DF2 force constants of an adsorbate by finite differences in our DFT code (120 atoms): 1,983 s on 16 vCPUs (Intel Xeon)."]}